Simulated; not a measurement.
{"formula": "MgInGaF6", "space_group": "P312", "property": "band gap under pressure", "method": {"name": "r²SCAN, from cells of slightly less and more volume with the shape and atoms relaxed, at 0 K", "program": "dft", "known_error": "In our tests of r²SCAN on nine mostly stiff crystals without moments, the gap's dE/d ln V was on average 1.0 eV from the measured one and its dE/dP 7 meV per GPa, though a soft crystal's error per GPa can be many times that."}, "notes": ["The remaining notes are on the crystal's structure and ground state.", "The gap of a halide in r²SCAN is typically 25 to 35% too narrow, by our tests."], "caution": "Some of these results are doubtful; see the notes after them.", "values": {"gap_slope_with_pressure_meV_per_GPa": null, "gap_slope_with_log_volume_eV": null, "least_direct_gap_slope_with_log_volume_eV": 3.41, "hydrostatic_bulk_modulus_GPa": 39.0}, "structure": {"cell": {"a": 5.213, "c": 5.99}, "sites": [["Mg", "1a", 0, 0, 0], ["In", "1d", "1/3", "2/3", 0.5], ["Ga", "1e", "2/3", "1/3", 0], ["F", "6l", 0.3464, 0.0515, 0.823]], "relaxed_in": "r²SCAN", "starting_structure": "a calculated one from the Alexandria database"}, "ground_state": {"method": "r²SCAN", "program": "dft", "energy_above_hull_meV_per_atom": 34, "band_gap_eV": 4.14, "magnetic_order": "none"}, "notes_on_the_results": {"notes": ["With 2% less and more volume (steps of 0.02 in ln V), and the shape and atoms relaxed, the pressure changes by +0.82 and −0.74 GPa, which is a bulk modulus of 39.0 GPa. Each 1% of volume changes a by 0.18% and c by 0.65%.", "The r²SCAN gap changes by −125 meV when squeezed and by +77 meV when stretched. Those make no single slope, as the bottom of the conduction bands moves to another k-point when stretched. The squeezed side alone gives a dE/d ln V of 6.24 eV and the stretched side 3.85, and neither counts as a result.", "The least direct gap changes by −70 meV when squeezed and by +67 meV when stretched, so its dE/d ln V is 3.41 eV and its dE/dP is −87.5 meV per GPa."]}, "run_times": {"this_property": ["r²SCAN relaxation in a fixed cell, 5 runs (9 atoms, 7×7×7 k-mesh): from 6 s (1 step) to 12 s (4 steps) on 16 vCPUs (AMD EPYC), summing to 43 s.", "r²SCAN single point with band energies, 3 runs (9 atoms, 81 k-points, bands at 41 k-points): 9 to 10 s each on 4 vCPUs (AMD EPYC), summing to 29 s.", "Together these used 13 vCPU-minutes."]}}